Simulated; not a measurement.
{"material": "amorphous SiO₂/largely crystalline HfO₂ with an oxide layer of 75% Ac and 25% Gd", "family": "dipole layers between amorphous silica and largely crystalline hafnia", "design": {"dopant": "Gd", "codopant": "Ac", "share": 75}, "added_cations_1e14_per_cm2": {"Ac": 5.44, "Gd": 1.81}, "method": "Learned potentials made this structure. NEP89 quenched the two films, and PET-MAD relaxed them, and then, with every mass set to 25 u, melted the middle of the stack at 5000 K, held it at 3200 K for 4.5 ps, cooled it to 1400 K in 9 ps and then to 100 K, and relaxed it. r²SCAN in VASP at 420 eV (PAW, Γ point, dipole correction) then relaxed it for up to 12 steps, towards 0.12 eV/Å. Atoms tagged 0 stayed where the potentials put them, and those tagged 2 moved as one body. A threshold shift is the vacuum step of a blank, which is the same stack with a layer of HfO₂, less this stack's. The learned potential is poor for open 4f shells, so it melted Y in place of Gd, and only the DFT relaxation tells the two apart. There Gd is trivalent, with its 4f electrons held in the core, so their levels are left out of the gap. Our DFT code has no PAW file of Eu, Gd or Yb with 4f in the core, so VASP calculated these cells. The undoped ones are our DFT code's.", "check_against_measurements": "This method missed its check: for six elements, differences between mean shifts were 0.32 V off, where 0.25 was allowed and predicting no change gives 0.44. That supports a large change's direction, and not its size. The other quantities are unchecked. No measured shift was compared for Ac. Measured with Gd alone, in other stacks: about −0.35 V from a cap of unknown dose, though +0.11 V without the gate's silicon overlayer (Caraveo-Frescas et al., Applied Physics Letters, 2012).", "limits": "There is no silicon channel, gate metal or fixed charge, and the layer was put at the interface by hand. The potentials have no explicit long-range electrostatics. PET-MAD's energies favour large dipoles more than r²SCAN's do, so it probably exaggerates differences between layers. The slab's free faces can set its gap. The melt's height is fixed by an assumed volume for each oxide, which the added thickness mostly repeats.", "note": "This is one small glass. Its step scatters from glass to glass by 0.6 to 1.2 V, depending on the layer, so only the mean of many is a prediction. A state's shares are of its weight inside VASP's PAW spheres, and another division would give other shares.", "zero_of_the_shifts": "The blank only adds HfO₂ to HfO₂, which should shift nothing, yet its vacuum step lies 0.26 ± 0.05 V from that of the stack with no layer, for an unknown cause. So the zero of these shifts is unsure by about that much, and those from the blank were mostly more negative than the measured ones.", "threshold_shift_of_all_cells_V": {"mean": -0.62, "standard_error": 0.065, "cells": 128, "mean_from_the_stack_with_no_layer": -0.355}, "r2SCAN": {"vacuum_step_hafnia_less_silica_eV": -0.186, "slab_gap_eV": 4.042, "highest_filled_state_shares": {"O": 0.95, "Si": 0.0, "Hf": 0.05, "Gd": 0.0, "Ac": 0.0}, "lowest_empty_state_shares": {"O": 0.43, "Si": 0.21, "Hf": 0.06, "Gd": 0.05, "Ac": 0.24}, "threshold_shift_V": -1.516, "largest_force_left_eV_per_angstrom": 0.114, "dopants": {"Ac": {"effective_coordination_number": 5.7, "oxygen_bond_angstrom": 2.563, "share_of_its_oxygens_on_Si": 0.45, "share_of_its_oxygens_on_Hf": 0.59}, "Gd": {"effective_coordination_number": 4.91, "oxygen_bond_angstrom": 2.265, "share_of_its_oxygens_on_Si": 0.73, "share_of_its_oxygens_on_Hf": 0.64}}, "Si_O_Si_bridges": 40, "oxygens_on_one_Si": 16, "O_O_bonds": 0}, "structure_from_the_learned_potentials": {"cell_angstrom": [10.5, 10.5, 30.0], "elements": "O O O O O Si Si Si Si O Si Si O O O O O O O O Si Si O O Si Si O O O O Si O O Si Si O O Si O O Si Si Si Si O Si O O O O O O Si Si O O O Si O O O O O Si O O O O O Si O O Hf O Hf Hf Hf Hf O O O O O O O O O O O Hf O O O O O O O O O O O O O O Hf Hf Hf O O O O O Hf Hf Hf O O O O O Hf Hf Hf Hf Hf Hf O Hf O Hf Hf O O O O O Hf Hf O O Hf O O O O Gd Ac O O O Ac O O Ac O O O O Ac Gd Ac O O Ac", "tags": "01101001111001001110010101100011110000111111101110000111000000000011100122111121112121122122212112121221121221212121121212212222112211112122211211111111111111111111", "positions_angstrom": [[1.5, 6.109, 8.831], [4.516, 10.312, 11.463], [0.594, 9.884, 11.51], [9.453, 1.032, 5.504], [0.646, 7.84, 12.849], [4.208, 8.184, 6.509], [9.647, 2.476, 6.299], [10.205, 8.497, 11.698], [1.64, 10.495, 15.163], [6.624, 9.59, 13.508], [7.891, 4.782, 9.701], [3.072, 6.487, 8.698], [7.533, 4.379, 8.2], [0.187, 6.713, 15.212], [8.498, 3.562, 5.885], [2.8, 2.696, 7.823], [1.898, 1.275, 10.004], [2.651, 7.1, 14.295], [5.632, 2.981, 11.744], [9.347, 2.106, 7.862], [7.524, 4.675, 6.614], [7.418, 6.997, 15.687], [7.769, 8.031, 7.943], [4.847, 5.359, 12.275], [6.704, 9.218, 7.973], [10.461, 6.613, 9.141], [1.034, 5.314, 12.972], [3.265, 4.152, 5.739], [8.193, 6.123, 6.229], [9.105, 8.671, 5.703], [1.132, 6.617, 13.891], [7.752, 1.81, 12.712], [9.596, 0.711, 9.946], [7.075, 2.325, 11.375], [9.963, 10.041, 6.015], [0.976, 9.902, 5.496], [5.645, 8.907, 6.788], [2.952, 1.328, 8.688], [6.661, 1.08, 10.417], [5.89, 3.672, 14.284], [5.388, 6.303, 11.066], [7.172, 8.244, 12.883], [0.486, 0.915, 10.822], [5.004, 3.872, 12.958], [9.354, 5.527, 9.64], [2.338, 2.895, 6.266], [0.347, 1.906, 12.081], [3.97, 6.685, 10.19], [5.95, 7.632, 11.873], [3.351, 7.867, 7.862], [0.69, 3.065, 6.134], [9.98, 10.101, 7.638], [4.397, 5.188, 6.377], [5.383, 0.112, 10.141], [5.931, 9.24, 9.417], [6.641, 5.714, 10.234], [5.934, 4.643, 6.174], [2.359, 10.478, 6.111], [3.961, 5.355, 7.945], [3.424, 9.337, 5.689], [2.252, 0.192, 7.743], [2.692, 1.472, 5.516], [4.458, 0.77, 8.951], [8.807, 7.499, 6.836], [10.143, 7.243, 7.699], [4.354, 6.725, 5.762], [0.007, 7.723, 10.311], [8.07, 8.402, 16.333], [7.972, 3.457, 10.611], [9.003, 0.622, 8.419], [7.481, 0.161, 7.989], [2.749, 10.188, 13.994], [3.96, 5.047, 24.075], [5.11, 3.296, 24.5], [3.732, 0.09, 17.738], [10.218, 4.959, 16.381], [6.869, 10.05, 17.186], [5.378, 1.523, 20.274], [10.36, 3.306, 24.504], [3.735, 0.26, 19.956], [3.881, 2.928, 20.297], [8.706, 0.348, 17.927], [2.668, 3.304, 24.451], [4.002, 7.179, 20.566], [5.431, 5.047, 22.686], [1.333, 3.558, 20.774], [5.026, 9.674, 16.418], [5.43, 8.549, 22.684], [10.357, 10.305, 24.499], [5.623, 8.359, 20.311], [7.915, 10.303, 24.449], [7.957, 8.553, 22.492], [5.431, 1.55, 22.681], [7.019, 1.04, 15.734], [2.665, 10.3, 24.446], [7.856, 3.436, 18.628], [3.863, 4.382, 16.674], [2.709, 1.556, 22.492], [10.404, 1.56, 19.671], [2.708, 8.554, 22.487], [2.328, 1.657, 18.241], [5.107, 10.299, 24.496], [5.105, 6.797, 24.499], [3.4, 8.631, 18.523], [2.202, 8.494, 20.168], [1.296, 10.306, 22.974], [7.41, 4.871, 20.229], [7.958, 5.052, 22.494], [10.356, 6.802, 24.5], [0.14, 9.84, 15.021], [7.914, 6.806, 24.45], [6.381, 10.263, 20.872], [6.549, 3.3, 22.974], [9.372, 2.328, 18.125], [1.299, 3.306, 22.976], [0.468, 8.792, 18.969], [1.254, 6.823, 20.79], [7.96, 1.555, 22.493], [6.742, 6.819, 20.862], [7.917, 3.303, 24.451], [3.951, 5.046, 20.341], [3.958, 8.548, 24.072], [9.208, 8.552, 24.077], [0.689, 5.216, 19.582], [6.545, 6.799, 22.975], [9.211, 5.052, 24.078], [2.664, 6.804, 24.442], [3.963, 1.549, 24.075], [3.587, 3.155, 13.264], [2.46, 2.982, 16.668], [6.546, 10.301, 22.974], [0.18, 8.554, 22.687], [9.261, 5.336, 19.86], [1.344, 10.268, 20.899], [5.602, 5.069, 19.194], [6.554, 3.156, 20.909], [9.212, 1.555, 24.078], [2.004, 1.7, 20.232], [0.181, 1.558, 22.688], [2.709, 5.049, 22.49], [1.294, 6.803, 22.971], [2.706, 5.377, 18.927], [3.915, 1.655, 16.227], [0.18, 5.053, 22.685], [5.914, 6.595, 16.165], [1.502, 3.281, 13.373], [9.026, 1.164, 14.474], [1.32, 4.196, 15.429], [0.378, 6.309, 17.734], [9.226, 3.012, 16.152], [5.12, 0.868, 14.197], [0.478, 3.718, 17.95], [1.391, 1.634, 15.184], [6.243, 3.852, 16.67], [8.28, 5.685, 16.162], [2.108, 9.804, 16.571], [8.631, 8.526, 12.086], [5.705, 1.012, 18.354], [9.357, 9.993, 20.279], [10.427, 8.397, 16.866], [3.644, 6.827, 16.756], [6.544, 8.688, 18.652], [7.483, 7.139, 14.042], [3.1, 8.613, 12.289]]}, "structure_after_r2SCAN": {"cell_angstrom": [10.5, 10.5, 30.0], "elements": "O O O O O Si Si Si Si O Si Si O O O O O O O O Si Si O O Si Si O O O O Si O O Si Si O O Si O O Si Si Si Si O Si O O O O O O Si Si O O O Si O O O O O Si O O O O O Si O O Hf O Hf Hf Hf Hf O O O O O O O O O O O Hf O O O O O O O O O O O O O O Hf Hf Hf O O O O O Hf Hf Hf O O O O O Hf Hf Hf Hf Hf Hf O Hf O Hf Hf O O O O O Hf Hf O O Hf O O O O Gd Ac O O O Ac O O Ac O O O O Ac Gd Ac O O Ac", "tags": "01101001111001001110010101100011110000111111101110000111000000000011100122111121112121122122212112121221121221212121121212212222112211112122211211111111111111111111", "positions_angstrom": [[1.5, 6.109, 8.831], [4.591, 10.378, 11.465], [0.652, 9.898, 11.406], [9.453, 1.032, 5.504], [0.666, 7.872, 12.716], [4.208, 8.184, 6.509], [9.647, 2.476, 6.299], [10.231, 8.536, 11.592], [1.698, 10.522, 15.008], [6.799, 9.647, 13.442], [7.916, 4.803, 9.695], [3.072, 6.487, 8.698], [7.533, 4.379, 8.2], [0.043, 6.676, 14.945], [8.498, 3.562, 5.885], [2.8, 2.696, 7.823], [1.874, 1.326, 9.97], [2.58, 7.087, 14.177], [5.629, 3.159, 11.473], [9.347, 2.106, 7.862], [7.524, 4.675, 6.614], [7.387, 6.995, 15.475], [7.769, 8.031, 7.943], [4.828, 5.473, 12.211], [6.704, 9.218, 7.973], [10.475, 6.616, 9.13], [1.011, 5.35, 12.716], [3.265, 4.152, 5.739], [8.193, 6.123, 6.229], [9.105, 8.671, 5.703], [1.085, 6.6, 13.71], [7.565, 1.849, 12.664], [9.575, 0.692, 9.93], [7.047, 2.396, 11.276], [9.963, 10.041, 6.015], [0.976, 9.902, 5.496], [5.645, 8.907, 6.788], [2.952, 1.328, 8.688], [6.688, 1.149, 10.291], [5.824, 3.681, 14.084], [5.419, 6.375, 11.006], [7.228, 8.289, 12.76], [0.471, 0.92, 10.777], [4.97, 3.933, 12.759], [9.373, 5.539, 9.618], [2.338, 2.895, 6.266], [0.228, 1.891, 12.02], [3.991, 6.726, 10.131], [5.969, 7.727, 11.765], [3.351, 7.867, 7.862], [0.69, 3.065, 6.134], [9.98, 10.101, 7.638], [4.397, 5.188, 6.377], [5.422, 0.146, 10.125], [5.934, 9.253, 9.406], [6.678, 5.75, 10.208], [5.934, 4.643, 6.174], [2.359, 10.478, 6.111], [3.961, 5.355, 7.945], [3.424, 9.337, 5.689], [2.252, 0.192, 7.743], [2.692, 1.472, 5.516], [4.458, 0.77, 8.951], [8.807, 7.499, 6.836], [10.143, 7.243, 7.699], [4.354, 6.725, 5.762], [0.044, 7.781, 10.21], [8.022, 8.415, 16.086], [8.063, 3.476, 10.584], [9.003, 0.622, 8.419], [7.481, 0.161, 7.989], [2.801, 10.252, 13.834], [3.855, 5.139, 23.744], [5.005, 3.388, 24.169], [3.776, 0.22, 17.512], [10.167, 4.972, 16.159], [6.9, 10.1, 16.961], [5.27, 1.647, 20.033], [10.255, 3.398, 24.173], [3.624, 0.459, 19.681], [3.781, 3.052, 20.018], [8.834, 0.34, 17.532], [2.563, 3.396, 24.119], [3.963, 7.188, 20.412], [5.325, 5.14, 22.355], [1.19, 3.615, 20.484], [5.074, 9.732, 16.242], [5.324, 8.641, 22.352], [10.251, 10.397, 24.168], [5.543, 8.471, 19.944], [7.809, 10.395, 24.118], [7.851, 8.645, 22.161], [5.326, 1.643, 22.35], [7.017, 1.154, 15.614], [2.56, 10.393, 24.115], [7.903, 3.476, 18.413], [3.8, 4.425, 16.468], [2.604, 1.648, 22.16], [10.345, 1.558, 19.4], [2.602, 8.647, 22.156], [2.255, 1.715, 17.971], [5.002, 10.392, 24.165], [5.0, 6.89, 24.167], [3.793, 8.738, 18.504], [2.237, 8.546, 19.941], [1.19, 10.398, 22.642], [7.38, 4.994, 19.919], [7.853, 5.144, 22.163], [10.251, 6.894, 24.169], [0.225, 9.831, 14.816], [7.808, 6.898, 24.118], [6.185, 10.356, 20.595], [6.443, 3.392, 22.643], [9.38, 2.351, 17.854], [1.193, 3.398, 22.644], [0.636, 8.799, 18.658], [1.187, 6.922, 20.519], [7.855, 1.647, 22.162], [6.623, 6.881, 20.555], [7.812, 3.395, 24.12], [3.976, 5.144, 20.075], [3.852, 8.641, 23.741], [9.103, 8.644, 23.746], [0.645, 5.297, 19.33], [6.439, 6.891, 22.644], [9.106, 5.144, 23.747], [2.558, 6.896, 24.111], [3.858, 1.641, 23.744], [3.56, 3.178, 12.967], [2.422, 3.031, 16.448], [6.441, 10.393, 22.643], [0.074, 8.647, 22.356], [9.202, 5.561, 19.537], [1.294, 10.31, 20.603], [5.582, 5.174, 18.853], [6.429, 3.3, 20.6], [9.106, 1.647, 23.747], [1.898, 1.763, 19.944], [0.076, 1.65, 22.356], [2.604, 5.142, 22.158], [1.188, 6.896, 22.64], [2.656, 5.499, 18.722], [3.928, 1.734, 16.04], [0.074, 5.146, 22.354], [5.875, 6.629, 15.92], [1.473, 3.314, 13.185], [9.036, 1.136, 14.316], [1.292, 4.26, 15.213], [0.388, 6.333, 17.467], [9.246, 3.045, 15.9], [5.176, 0.942, 14.002], [0.435, 3.77, 17.738], [1.398, 1.655, 15.042], [6.21, 3.844, 16.479], [8.238, 5.693, 15.994], [2.207, 9.821, 16.402], [8.654, 8.552, 11.91], [5.704, 1.073, 18.147], [9.309, 9.905, 19.915], [10.377, 8.413, 16.604], [3.609, 6.835, 16.579], [6.898, 8.878, 18.579], [7.51, 7.099, 13.828], [3.124, 8.603, 12.232]]}, "run_times": ["melt and quench of 2 cells with the learned potential PET-MAD, 64 runs (164 atoms): 2,941 to 5,178 s each on 4 vCPUs (AMD EPYC, Intel Xeon).", "r²SCAN relaxation in VASP, 128 runs (164 atoms): 1,108 to 4,688 s each on 16 vCPUs (AMD EPYC, Intel Xeon).", "HSE06 single point in VASP, 4 runs (164 atoms): 1,620 to 2,258 s each on 16 vCPUs (AMD EPYC, Intel Xeon)."]}